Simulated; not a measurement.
{"formula": "V4GeC2As", "space_group": "P-6m2", "property": "electric field gradients and quadrupole couplings", "method": {"name": "r²SCAN", "program": "dft", "known_error": "In our tests on 74 crystals, 83 quadrupole couplings of various elements lay typically 10% from the measured ones, and within 25% four times in five, though small ones can be far off."}, "notes": ["The gradients are for atoms at rest. Vzz is the tensor's principal value of largest size. A coupling is the size of eQVzz/h, for the isotope's tabulated quadrupole moment Q (Stone, IAEA, INDC(NDS)-0833, 2021). A site's number counts its element's sites in the structure's order."], "caution": "Some of these results are doubtful; see the notes after them.", "values": {"sites": {"V1": {"Vzz_1e21_V_per_m2": 0.76, "asymmetry": 0.0, "isotope": "51V", "quadrupole_coupling_size_MHz": 0.952, "highest_NQR_line_MHz": 0.204}, "V2": {"Vzz_1e21_V_per_m2": 0.73, "asymmetry": 0.0, "isotope": "51V", "quadrupole_coupling_size_MHz": 0.917, "highest_NQR_line_MHz": 0.197}, "Ge": {"Vzz_1e21_V_per_m2": -17.1, "asymmetry": 0.0, "isotope": "73Ge", "quadrupole_coupling_size_MHz": 81.0, "highest_NQR_line_MHz": 13.5}, "C": {"Vzz_1e21_V_per_m2": 0.19, "asymmetry": 0.0}, "As": {"Vzz_1e21_V_per_m2": -10.6, "asymmetry": 0.0, "Vzz_axis": "along c", "isotope": "75As", "quadrupole_coupling_size_MHz": 79.6, "highest_NQR_line_MHz": 39.8}}}, "structure": {"cell": {"a": 3.054, "c": 11.658}, "sites": [["V", "2g", 0, 0, 0.3454], ["V", "2h", "1/3", "2/3", 0.1656], ["Ge", "1a", 0, 0, 0], ["C", "2i", "2/3", "1/3", 0.2541], ["As", "1d", "1/3", "2/3", 0.5]], "relaxed_in": "r²SCAN", "starting_structure": "a calculated one from the Open Quantum Materials Database"}, "ground_state": {"method": "r²SCAN", "program": "dft", "energy_above_hull_meV_per_atom": 22, "magnetic_order": "none"}, "notes_on_the_results": {"notes": ["By Löwdin's projections, As's p orbital along the axis of Vzz holds 1.34 electrons, and the two across it 1.17 each on average. These counts move charge from anions to cations, so they compare only between sites with like neighbours, and to about 0.03 electron. In our tests an imbalance of under 0.2 electron followed the gradient poorly.", "At V1, V2, Ge and C, a coarser mesh of k-points may change the gradient by up to a quarter, or by 0.04 × 10²¹ V/m² where it is small."]}, "run_times": {"this_property": ["r²SCAN single point with electric field gradients (8 atoms, 5,103 k-points): 15 s on 16 vCPUs (AMD EPYC).", "r²SCAN single point with electric field gradients (8 atoms, 2,646 k-points): 32 s on 4 vCPUs (AMD EPYC).", "r²SCAN single point (8 atoms, 1,280 k-points): 19 s on 4 vCPUs (AMD EPYC).", "Together these used 7.4 vCPU-minutes."]}}